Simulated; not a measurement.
{"material": "amorphous Si₆₀Al₂₇B₁₃ oxide", "nominal_atomic_percent": {"Al": 9.64, "B": 4.64, "O": 64.29, "Si": 21.43}, "how_its_cells_were_made": "The learned potential PET-MAD-S 1.6 cooled 6 melts of about 98 atoms (starting temperature 4000 to 4500 K) at 110 to 120 K/ps, with its pressure corrected to DFT's, to 45% of their starting temperature, and then to 300 K in a few ps. VASP, in r²SCAN+rVV10 without spin, then relaxed each glass's atoms and volume at 0 K. Springs kept the hot anions from pairing. So fast a quench leaves more disorder than a real glass has, and the composition may really crystallise or unmix.", "cells": 5, "density": {"method": "The volume that VASP's r²SCAN+rVV10 gave after the learned potential's quench.", "known_error": "It was 4% from the measured density (root mean square) in 45 oxide glasses and dense films.", "g_per_cm3": 2.33}, "thermal_conductivity": {"method": "Calculated by the harmonic theory of Allen and Feldman, in r²SCAN+rVV10 without spin, by our plane-wave PAW DFT code. That relaxed each cell's atoms again at its volume, to 0.003 eV/Å, and found its force constants by perturbation theory, at 500 eV and Γ. They were interpolated to 4×4×4 wavevectors, with the long-ranged forces of the Born charges. A mode's diffusivity sums its couplings to the others by the heat flux, and we gave that sum's delta function a Gaussian's standard deviation of 1.5 to 1.6 meV, which is four spacings of the lower half of the modes. The modes have Bose–Einstein statistics, and the structure is frozen at every temperature. Anharmonicity, the long free paths of sound waves, any electrons' heat and a film's interfaces are left out.", "known_error": "It usually reads low, and it failed its check on films. For about 55 bulk oxide glasses at room temperature, it gave a median 0.8 of the measured value, and 0.65 to 1.1 for eight in ten. About a quarter of those were measured as diffusivities, which we multiplied by our own heat capacities. For 19 oxide and nitride films the median was 0.8 too, but that range was 0.5 to 1.6, and it predicted the changes between one laboratory's films no better than assuming none. In–Zn and In–Ga–Zn oxides read 0.45 to 0.75, and no oxide of Hf or Zr could be checked. Other temperatures are nearly unchecked, and the cold values can be much lower still, as Si₃N₄'s was at 100 K.", "numerical_tests": "In tests on three to fourteen oxide cells each, other k-points, a higher cutoff or HSE06 moved the value at 300 K by under 2%. Twice the atoms moved Al₂O₃'s by 2%, and SiO₂'s by −1 ± 8%. VASP's force constants, with our own sum, agreed within 3% in two cells.", "cautions": ["Some of these results are doubtful; see the notes after them."], "at_300_k_w_per_m_k": 0.893, "its_standard_error_over_the_cells": 0.03, "by_cell_at_300_k_w_per_m_k": {"1": 0.935, "2": 0.845, "3": 0.866, "4": 0.842, "5": 0.976}, "thermal_diffusivity_at_300_k_mm2_per_s": 0.502, "by_temperature_w_per_m_k": {"100 K": 0.438, "150 K": 0.613, "200 K": 0.736, "250 K": 0.825, "300 K": 0.893, "400 K": 0.985, "500 K": 1.04, "600 K": 1.08}, "notes_on_the_results": {"cautions": ["In cells 2 and 4, some interpolated modes away from Γ are imaginary, and are left out."]}}, "minimum_thermal_conductivity": {"method": "Cahill and Pohl's formula, for comparison, with the speeds of sound from Voigt's averages of VASP's r²SCAN+rVV10 elastic constants. For those a learned potential proposed how the ions follow a strain.", "known_error": "For about 75 oxides and nitrides, the value at 300 K was a median 1.0 times the measured one, and 0.7 to 1.6 for eight in ten. Such cells' Young's moduli average about a fifth under the measured ones, so the speeds are probably a tenth low.", "longitudinal_and_transverse_speeds_km_per_s": [6.06, 3.49], "at_300_k_w_per_m_k": 1.1, "at_high_temperature_w_per_m_k": 1.3}, "thermodynamics": {"method": "Our harmonic sums over the same r²SCAN+rVV10 modes of our DFT code, at constant volume.", "known_error": "They weren't checked against measurements. They leave out anharmonicity, expansion, the glass transition and the configurational entropy.", "heat_capacity_j_per_g_k": {"100 K": 0.27, "150 K": 0.426, "200 K": 0.558, "250 K": 0.67, "300 K": 0.763, "400 K": 0.906, "500 K": 1.0, "600 K": 1.07}, "vibrational_entropy_at_300_k_j_per_k_and_mole_of_atoms": 14.1, "zero_point_energy_mev_per_atom": 104.0}, "vibrations": {"method": "Our sums over the same harmonic r²SCAN+rVV10 modes and Allen–Feldman diffusivities of our DFT code, with the cells pooled. A participation ratio is 1 where all atoms share a mode's energy equally.", "known_error": "They weren't checked against measurements. In four cells of various glasses, VASP's wavenumbers agreed within about 5 cm⁻¹ (root mean square). So small a cell describes the lowest band poorly, and overstates a localised mode's participation ratio.", "columns": ["per cent of the modes", "their mean diffusivity in mm²/s", "per cent of the conductivity at 300 K", "their mean participation ratio at Γ", "per cent of the infrared intensity at Γ, by the Born charges of every cell"], "by_wavenumber_per_cm": {"0 to 100": [5.8, 0.911, 17.4, 0.45, 0.1], "100 to 200": [11.6, 0.719, 26.7, 0.48, 0.6], "200 to 300": [12.2, 0.589, 21.5, 0.46, 1.6], "300 to 400": [12.7, 0.438, 14.9, 0.46, 4.2], "400 to 500": [10.5, 0.314, 7.7, 0.44, 8.7], "500 to 600": [6.6, 0.304, 3.9, 0.36, 4.5], "600 to 700": [7.0, 0.298, 3.3, 0.29, 5.5], "700 to 800": [7.0, 0.251, 2.2, 0.29, 7.0], "800 to 900": [5.9, 0.144, 0.9, 0.19, 8.0], "900 to 1000": [3.2, 0.064, 0.2, 0.09, 7.4], "1000 to 1100": [6.9, 0.154, 0.6, 0.14, 23.0], "1100 to 1200": [6.4, 0.257, 0.7, 0.17, 16.4], "1200 to 1300": [2.1, 0.209, 0.1, 0.09, 4.3], "1300 to 1400": [0.8, 0.121, 0.0, 0.04, 3.0], "1400 to 1500": [0.8, 0.112, 0.0, 0.03, 3.5], "1500 to 1600": [0.3, 0.034, 0.0, 0.02, 1.5], "1600 to 1700": [0.1, 0.024, 0.0, 0.02, 0.6]}}, "dielectric_response": {"method": "Perturbation theory in r²SCAN+rVV10 by our DFT code, on a shifted 2×2×2 mesh, with the ions' part from the harmonic modes at Γ. One soft mode can dominate that part in a cell, so these are medians over every cell.", "known_error": "These weren't themselves checked against measurements. In 356 oxide cells both constants were a median 2% above those of a method in VASP, whose static constant erred by about 25% against measured oxides. That one was 1.6 to 1.8 times too high for five of nine films with much La or Zr, and only 0.4 to 0.6 of the four highest measured constants, those of Nb₂O₅, SrTa₂O₆, LaLuO₃ and a bismuth borate.", "electronic_dielectric_constant": 2.26, "static_dielectric_constant": 4.73, "mean_born_charges_e": {"Al": 2.67, "B": 2.17, "O": -1.62, "Si": 3.18}}, "notes_on_the_results": {"remarks": ["One melt gave no relaxation. The relaxation stalled."]}, "run_times": ["r²SCAN+rVV10 relaxation, perturbation theory with a field and Allen–Feldman sums in our DFT code, 5 runs (98 atoms): 357 to 410 s each on 16 vCPUs (AMD EPYC)."]}